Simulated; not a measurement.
{"series": "Quadrupole couplings: perfect cells of amorphous Ga₂O₃", "what_changes": "the cell, or the atom", "about": "These values are gathered from the members' own records, and the series may have further members that aren't given here. A pair of members is compared in the methods that have both. The methods disagree on it if two put it in opposite orders, each by more than any stated margin, and it's otherwise too close to tell if one is within that margin. Signs are counted likewise. A percentage is null where the mean size is within the margin. Agreement between methods doesn't show that they're right.", "quantities": [{"quantity": "the mean size of ⁷¹Ga's C_Q over a cell's atoms, in MHz", "methods_and_checks": ["Plane-wave PAW DFT in VASP 6.6.1, with the potentials In_d, Ga_d_GW, Zn, O and H, at 450 eV, in a periodic amorphous cell of about 72 metal atoms, made self-consistent at the one k-point (¼, ¼, ¼). Each run begins with a rough one in PBEsol, which in a charged cell gives a BRMIX warning, as it starts from neutral atoms. Every run is a single point at a structure that r²SCAN relaxed in our DFT code, in a cell that a learned potential had quenched. r²SCAN and LAK are meta-GGAs, and HSE06 is a screened hybrid. A quadrupole coupling, as NMR sees it, is C_Q = eQV_zz/h, where V_zz is the largest principal value in size of the electric field gradient at the nucleus, with the atoms at rest and no spin. η is that tensor's asymmetry, from 0 to 1, and near 1 the sign of C_Q means little. Q is 2.85783 for ²H, −25.58 for ¹⁷O, 772 for ¹¹⁵In, 107 for ⁷¹Ga and 122 for ⁶⁷Zn, in mb (Pyykkö, Mol. Phys. 116, 1328, 2018), the last good to 8%. The cores are frozen, so their polarisation is left out. Semicore r²SCAN frees the s and p shells under the metals' d shells, with their _sv_GW potentials at 520 eV. In, Ga and Zn count as bonded to O within 2.65, 2.35 and 2.5 Å, and to H within 2.45, 2.2 and 2.25, and H to O within 1.3. Against PySCF's r²SCAN with all electrons in 11 small molecules, the gradients at In, Ga and Zn were on average 10 to 12% too small with the usual potentials, and 2 to 4% with semicore ones, which free the next s and p shells. With either they were about 4% too small at O, and 3% too large at H. In four cells of amorphous InGaZnO₄, semicore potentials raised In's by 10%, Ga's by 9% and Zn's by 4%. No value here is corrected for that. In five defects' cells with the usual potentials, a cutoff of 600 eV or four k-points moved an element's in r²SCAN by under 1% on average. No larger cell was tried, and no second code has repeated a film. Against seven measured couplings of Zn, Ga and O in crystalline oxides and hydroxides, r²SCAN's median miss was 20%, which misses our bar of 15%, LAK's 20% and HSE06's 18%. r²SCAN's were 20 to 26% too small at three Ga, 43% at the one Zn, and up to 17% too large at three O. With semicore potentials, which we tried afterwards, its median miss was 18%. We found none at In or H, or in a film."], "members": [{"member": "cell 1", "r²SCAN": 16.1, "LAK": 16.2, "HSE06": 16.6, "semicore r²SCAN": 17.5}, {"member": "cell 2", "r²SCAN": 16.1, "LAK": 16.2, "HSE06": 16.7, "semicore r²SCAN": 17.4}, {"member": "cell 3", "r²SCAN": 17.3, "LAK": 17.4, "HSE06": 17.8, "semicore r²SCAN": 18.8}, {"member": "cell 4", "r²SCAN": 16.0, "LAK": 16.1, "HSE06": 16.6, "semicore r²SCAN": 17.4}, {"member": "cell 5", "r²SCAN": 16.8, "LAK": 16.9, "HSE06": 17.4, "semicore r²SCAN": 18.3}, {"member": "cell 6", "r²SCAN": 16.9, "LAK": 17.0, "HSE06": 17.5, "semicore r²SCAN": 18.4}, {"member": "cell 7", "r²SCAN": 16.6, "LAK": 16.7, "HSE06": 17.2, "semicore r²SCAN": 18.0}, {"member": "cell 8", "r²SCAN": 17.0, "LAK": 17.1, "HSE06": 17.6, "semicore r²SCAN": 18.5}], "agreement": {"margin": 0.2, "all methods": {"on_each_member's_sign": {"agree": 8, "disagree": 0}, "on_each_pair's_order": {"agree": 20, "disagree": 0, "too_close_to_tell": 8}}, "LAK against r²SCAN": {"on_each_member's_sign": {"agree": 8, "disagree": 0}, "on_each_pair's_order": {"agree": 21, "disagree": 0, "too_close_to_tell": 7}, "mean_difference": 0.1, "mean_absolute_difference_as_percent_of_the_mean_size": 0.6, "mean_absolute_difference_in_changes_between_members_as_percent_of_their_mean_size": 0.0}, "HSE06 against r²SCAN": {"on_each_member's_sign": {"agree": 8, "disagree": 0}, "on_each_pair's_order": {"agree": 20, "disagree": 0, "too_close_to_tell": 8}, "mean_difference": 0.575, "mean_absolute_difference_as_percent_of_the_mean_size": 3.5, "mean_absolute_difference_in_changes_between_members_as_percent_of_their_mean_size": 7.4}, "semicore r²SCAN against r²SCAN": {"on_each_member's_sign": {"agree": 8, "disagree": 0}, "on_each_pair's_order": {"agree": 21, "disagree": 0, "too_close_to_tell": 7}, "mean_difference": 1.44, "mean_absolute_difference_as_percent_of_the_mean_size": 8.7, "mean_absolute_difference_in_changes_between_members_as_percent_of_their_mean_size": 14.2}}}, {"quantity": "the mean size of ¹⁷O's C_Q over a cell's atoms, in MHz", "methods_and_checks": ["Plane-wave PAW DFT in VASP 6.6.1, with the potentials In_d, Ga_d_GW, Zn, O and H, at 450 eV, in a periodic amorphous cell of about 72 metal atoms, made self-consistent at the one k-point (¼, ¼, ¼). Each run begins with a rough one in PBEsol, which in a charged cell gives a BRMIX warning, as it starts from neutral atoms. Every run is a single point at a structure that r²SCAN relaxed in our DFT code, in a cell that a learned potential had quenched. r²SCAN and LAK are meta-GGAs, and HSE06 is a screened hybrid. A quadrupole coupling, as NMR sees it, is C_Q = eQV_zz/h, where V_zz is the largest principal value in size of the electric field gradient at the nucleus, with the atoms at rest and no spin. η is that tensor's asymmetry, from 0 to 1, and near 1 the sign of C_Q means little. Q is 2.85783 for ²H, −25.58 for ¹⁷O, 772 for ¹¹⁵In, 107 for ⁷¹Ga and 122 for ⁶⁷Zn, in mb (Pyykkö, Mol. Phys. 116, 1328, 2018), the last good to 8%. The cores are frozen, so their polarisation is left out. Semicore r²SCAN frees the s and p shells under the metals' d shells, with their _sv_GW potentials at 520 eV. In, Ga and Zn count as bonded to O within 2.65, 2.35 and 2.5 Å, and to H within 2.45, 2.2 and 2.25, and H to O within 1.3. Against PySCF's r²SCAN with all electrons in 11 small molecules, the gradients at In, Ga and Zn were on average 10 to 12% too small with the usual potentials, and 2 to 4% with semicore ones, which free the next s and p shells. With either they were about 4% too small at O, and 3% too large at H. In four cells of amorphous InGaZnO₄, semicore potentials raised In's by 10%, Ga's by 9% and Zn's by 4%. No value here is corrected for that. In five defects' cells with the usual potentials, a cutoff of 600 eV or four k-points moved an element's in r²SCAN by under 1% on average. No larger cell was tried, and no second code has repeated a film. Against seven measured couplings of Zn, Ga and O in crystalline oxides and hydroxides, r²SCAN's median miss was 20%, which misses our bar of 15%, LAK's 20% and HSE06's 18%. r²SCAN's were 20 to 26% too small at three Ga, 43% at the one Zn, and up to 17% too large at three O. With semicore potentials, which we tried afterwards, its median miss was 18%. We found none at In or H, or in a film."], "members": [{"member": "cell 1", "r²SCAN": 5.11, "LAK": 4.79, "HSE06": 5.27, "semicore r²SCAN": 5.13}, {"member": "cell 2", "r²SCAN": 4.98, "LAK": 4.68, "HSE06": 5.14, "semicore r²SCAN": 5.0}, {"member": "cell 3", "r²SCAN": 5.03, "LAK": 4.75, "HSE06": 5.19, "semicore r²SCAN": 5.05}, {"member": "cell 4", "r²SCAN": 5.18, "LAK": 4.88, "HSE06": 5.33, "semicore r²SCAN": 5.2}, {"member": "cell 5", "r²SCAN": 5.17, "LAK": 4.87, "HSE06": 5.33, "semicore r²SCAN": 5.19}, {"member": "cell 6", "r²SCAN": 5.15, "LAK": 4.84, "HSE06": 5.32, "semicore r²SCAN": 5.17}, {"member": "cell 7", "r²SCAN": 5.27, "LAK": 4.97, "HSE06": 5.43, "semicore r²SCAN": 5.29}, {"member": "cell 8", "r²SCAN": 5.15, "LAK": 4.82, "HSE06": 5.33, "semicore r²SCAN": 5.17}], "agreement": {"margin": 0.02, "all methods": {"on_each_member's_sign": {"agree": 8, "disagree": 0}, "on_each_pair's_order": {"agree": 22, "disagree": 0, "too_close_to_tell": 6}}, "LAK against r²SCAN": {"on_each_member's_sign": {"agree": 8, "disagree": 0}, "on_each_pair's_order": {"agree": 24, "disagree": 0, "too_close_to_tell": 4}, "mean_difference": -0.305, "mean_absolute_difference_as_percent_of_the_mean_size": 5.9, "mean_absolute_difference_in_changes_between_members_as_percent_of_their_mean_size": 16.2}, "HSE06 against r²SCAN": {"on_each_member's_sign": {"agree": 8, "disagree": 0}, "on_each_pair's_order": {"agree": 22, "disagree": 0, "too_close_to_tell": 6}, "mean_difference": 0.162, "mean_absolute_difference_as_percent_of_the_mean_size": 3.2, "mean_absolute_difference_in_changes_between_members_as_percent_of_their_mean_size": 8.8}, "semicore r²SCAN against r²SCAN": {"on_each_member's_sign": {"agree": 8, "disagree": 0}, "on_each_pair's_order": {"agree": 24, "disagree": 0, "too_close_to_tell": 4}, "mean_difference": 0.02, "mean_absolute_difference_as_percent_of_the_mean_size": 0.4, "mean_absolute_difference_in_changes_between_members_as_percent_of_their_mean_size": 0.0}}}]}